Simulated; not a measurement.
{"formula": "Pd(IO3)2", "space_group": "Pbca", "property": "the band gap in LAK, TASK, mTASK or HLE17, semilocal stand-ins for a hybrid", "method": {"name": "a meta-GGA made for gaps, starting from the crystal as relaxed in r²SCAN+rVV10", "program": "VASP 6.6.1", "settings": {"functional": "HLE17"}, "run_in": "HLE17", "in_general": "Each meta-GGA is self-consistent on the ground state's structure and magnetic order, without spin–orbit coupling. Against measured gaps, our mean signed errors for s–p semiconductors and for insulators over 4.5 eV were: TASK +0.1 and −0.5 eV, mTASK +0.4 and +0.5, LAK −0.2 and −2.4, HLE17 −0.3 and −1.7, and r²SCAN −0.6 and −2.5. All were low for oxides with empty d shells, and TASK averaged −0.7 in oxides and fluorides. VASP gives the levels, and our own scripts find the band edges. Any check in GPAW calls Libxc through a wrapper of our own for LAK and HLE17, and makes some of its PAW files afresh.", "caveats": ["HLE17's authors scaled its exchange and correlation empirically, partly to match semiconductors' measured band gaps, and this crystal may have been among those used."]}, "structure": {"cell": {"a": 5.858, "b": 5.947, "c": 14.876}, "sites": [["Pd", "4a", 0, 0, 0], ["I", "8c", 0.0355, 0.076, 0.3482], ["O", "8c", 0.1178, 0.6764, 0.6054], ["O", "8c", 0.1849, -0.0138, 0.4495], ["O", "8c", 0.2429, 0.7216, 0.2853]], "relaxed_in": "r²SCAN+rVV10", "starting_structure": "a measured one from the Crystallography Open Database"}, "values": {"band_gap_in_HLE17_in_eV": 1.28, "excess_of_the_least_direct_gap_over_the_band_gap_in_HLE17_in_eV": 0.13}, "notes_on_the_results": {"notes": ["Band gap in HLE17, by VASP, on the structure that r²SCAN+rVV10 gave: 1.28 eV, indirect, from the zone-boundary point k = (0.5, 0.5, 0.5) to a point near k = (0, 0.24, 0). The least direct gap is 1.41 eV, at a point near k = (0, 0.24, 0). Here k is in the reciprocal axes of the conventional cell.", "Band gap in r²SCAN+rVV10 itself, by our DFT code in the ground state: 1.37 eV, indirect, from the zone-boundary point k = (0.5, 0.5, 0.5) to a point near k = (0, 0.25, 0)."]}, "run_times": {"this_calculation": ["VASP, HLE17 ground state and band-edge search (36 atoms, 18 k-points): 22 min on 16 vCPUs (Intel Xeon)."]}}